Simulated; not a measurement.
{"formula": "LiFeV(PO4)2(OH)2", "space_group": "P1", "property": "relaxed structure and formation energy", "method": {"name": "r²SCAN+U (U = 2.5 eV on Fe and 1 eV on V)", "program": "dft", "known_error": "On oxides and halides with a U in our tests, it missed measured formation enthalpies by 0.03 eV per atom and volumes by 1% on average. Its competing phases and elements may have used any of our builds. Put on one zero, their energies agreed within 0.13 meV per atom in nine of ten, but about one magnetic run in fifty ended in another state."}, "notes": ["The hull is built from a list of measured and predicted phases of these elements, in the same method. Most of those were relaxed by a learned potential and then loosely by DFT, which in a few left the potential's cell as it was.", "The energies of the metals with a U, and of O₂, F₂ and Cl₂, each have a shift that is fitted to measured formation enthalpies.", "A label such as H1 counts that element's sites, in the structure's order.", "The relaxed crystal is itself among the listed phases, one from the Materials Project.", "Its gap is called direct or indirect in the zone of the magnetic cell, which is twice as large as the crystal's primitive cell and folds its bands.", "In our tests on oxides, the gap in r²SCAN with a U missed measured ones by 0.5 eV on average, and was about as often too wide as too narrow.", "r²SCAN+U can choose the wrong magnetic order, or give one to a crystal that really has none."], "caution": "Some of these results are doubtful; see the notes after them.", "structure": {"cell": {"a": 5.245, "b": 5.235, "c": 7.312, "alpha": 105.99, "beta": 109.13, "gamma": 98.63}, "sites": [["Li", "1a", -0.0304, -0.0148, -0.0141], ["Fe", "1a", 0.7885, 0.4079, 0.8561], ["V", "1a", 0.7977, 0.4238, 0.3663], ["H", "1a", 0.1348, 0.445, 0.1982], ["H", "1a", 0.4742, 0.4704, 0.5434], ["P", "1a", 0.1279, 0.077, 0.6286], ["P", "1a", 0.469, 0.7639, 0.0964], ["O", "1a", 0.0438, 0.7752, 0.4791], ["O", "1a", 0.0911, 0.2699, 0.5009], ["O", "1a", 0.1609, 0.6942, 0.9545], ["O", "1a", 0.4324, 0.1484, 0.7722], ["O", "1a", 0.4971, 0.577, 0.2289], ["O", "1a", 0.5478, 0.07, 0.2347], ["O", "1a", 0.6734, 0.4821, 0.5884], ["O", "1a", 0.662, 0.7313, 0.9791], ["O", "1a", 0.9429, 0.102, 0.7531], ["O", "1a", 0.9348, 0.3501, 0.1358]], "relaxed_in": "r²SCAN+U (U = 2.5 eV on Fe and 1 eV on V)", "before_relaxation": {"source": "a calculated one from the Materials Project", "space_group": "P1", "cell": {"a": 5.26, "b": 5.318, "c": 7.429, "alpha": 105.87, "beta": 109.63, "gamma": 98.29}, "sites": [["Li", "1a", 0, 0, 0], ["Fe", "1a", 0.7904, 0.4117, 0.8529], ["V", "1a", 0.7948, 0.423, 0.3622], ["H", "1a", 0.1424, 0.4685, 0.2017], ["H", "1a", 0.449, 0.4141, 0.5242], ["P", "1a", 0.1233, 0.0707, 0.6302], ["P", "1a", 0.4726, 0.7692, 0.0876], ["O", "1a", 0.0577, 0.7678, 0.4959], ["O", "1a", 0.0728, 0.2426, 0.487], ["O", "1a", 0.1629, 0.6801, 0.9385], ["O", "1a", 0.4304, 0.1647, 0.777], ["O", "1a", 0.5083, 0.5972, 0.2303], ["O", "1a", 0.5218, 0.0738, 0.2098], ["O", "1a", 0.6552, 0.4597, 0.5761], ["O", "1a", 0.6776, 0.7412, 0.981], ["O", "1a", 0.9359, 0.0981, 0.7516], ["O", "1a", 0.9431, 0.3646, 0.1375]]}}, "values": {"formation_energy_eV_per_atom": -2.183, "energy_above_hull_meV_per_atom": 14, "band_gap_eV": 1.46, "gap_is_direct": false, "least_direct_gap_eV": 1.57, "density_g_per_cm3": 3.19, "volume_Å3_per_atom": 10.34, "magnetic_order": "antiferromagnetic", "kind_of_order_is_decided_in_this_method": true, "net_moment_μB_per_formula_unit": 0.0, "dimensions_of_bonding": 3, "is_polar": true, "nearest_neighbours_Å": {"H–O": 0.97, "P–O": 1.52, "V–O": 1.87, "Li–O": 1.91, "Fe–O": 1.93}, "neighbours": {"Li": "4 O at 1.91 to 1.99 Å [LiO₄, with angles of 89 to 153°]", "Fe": "6 O at 1.93 to 2.06 Å [FeO₆ octahedron, angles 84 to 93°]", "V": "6 O at 1.87 to 2.01 Å [VO₆ octahedron, angles 86 to 94°]", "H1": "1 O at 0.98 Å, facing 1 O at 1.84 Å (O–H···O 162°)", "H2": "1 O at 0.97 Å, facing 1 O at 2.00 Å (O–H···O 148°)", "P1 and P2": "4 O at 1.52 to 1.55 Å", "O1, O2, O5 and O6": "1 P at 1.55 Å and 1 V at 1.87 to 1.98 Å (P–O–V 135 to 151°)", "O3, O8 and O9": "1 P at 1.53 Å, 1 Li at 1.91 to 1.95 Å and 1 Fe at 1.98 to 2.05 Å", "O4": "1 P at 1.52 Å and 1 Fe at 1.93 Å (P–O–Fe 141°)", "O7": "1 H at 0.97 Å, 1 V at 1.91 Å and 1 Fe at 2.02 Å (V–O–Fe 135°)", "O10": "1 H at 0.98 Å, 1 Li at 1.99 Å, 1 V at 2.01 Å and 1 Fe at 2.06 Å"}, "shortest_distances_of_other_pairs_Å": {"Li–Fe": 2.81, "Li–V": 3.55, "Fe–V": 3.62}, "lowest_mixture_of_other_formulas": [{"formula": "FePO4·H2O", "space_group": "C2/c", "share_of_atoms": 0.529, "formation_energy_eV_per_atom": -1.853, "structure_is_from": "the Materials Project"}, {"formula": "LiVO(PO4)", "space_group": "Pnma", "share_of_atoms": 0.471, "formation_energy_eV_per_atom": -2.584, "structure_is_from": "the Materials Project"}], "energy_above_that_mixture_meV_per_atom": 14}, "notes_on_the_results": {"notes": ["DFT reaches this structure both by itself and after a learned potential has taken the relaxation's first steps. No distortion of lower symmetry was looked for, except any that an order of spins or orbitals brings, so the crystal may be unstable against one.", "Through its 4 O, Li shares edges with 2 Fe, and corners with 1 V and 3 P. Through its 6 O, Fe shares edges with 2 Li, and corners with 2 V and 4 P. Through its 6 O, V shares corners with 1 Li, 2 Fe and 4 P. Through its 4 O, P1 shares corners with 1 Li, 2 Fe and 2 V. Through its 4 O, P2 shares corners with 2 Li, 2 Fe and 2 V.", "The formation energy is relative to bcc Li, Fe's fitted energy, V's fitted energy, H₂ molecules, black P (measured enthalpies usually start from red P or else from white P, which lies higher) and O₂'s fitted energy.", "Another structure of this formula, one from the Materials Project in space group P-1, lies 1 meV per atom below the crystal, which counts as a tie, and has nearly the same volume.", "Occupations of the d shells' natural orbitals, out of 1 for each spin, with U = 2.5 eV on Fe and 1 eV on V: Fe, majority 1.00 × 2, 0.99 × 3 and minority 0.24, 0.23, 0.10, 0.08, 0.06; V, majority 0.98, 0.33, 0.29, 0.22, 0.21 and minority 0.30, 0.28, 0.17 × 2, 0.09.", "The electrons with a U may settle in several states, and this is the lowest that a search found in this cell."]}, "run_times": {"relaxation_and_ground_state": ["The learned potential PET-OMat, first guess at the structure, which DFT may not use (17 atoms): 10 s on 4 vCPUs (AMD EPYC).", "r²SCAN+U single point, 31 runs (spin-polarised): from 8 s (34 atoms, 30 k-points, light settings) to 2.2 min (34 atoms, 140 k-points) on 16 vCPUs, summing to 13 min.", "r²SCAN+U single point (17 atoms, 60 k-points, light settings): 43 s on 4 vCPUs (Intel Xeon).", "r²SCAN+U search for the lowest filling of the orbitals, 2 runs (17 atoms, 18 k-points, spin-polarised, light settings): 91 s to 1.9 min each on 4 vCPUs (Intel Xeon).", "r²SCAN+U search for the lowest filling of the orbitals (34 atoms, 12 k-points, spin-polarised, light settings): 15 s on 16 vCPUs (AMD EPYC).", "r²SCAN+U relaxation, 3 runs (spin-polarised): from 38 s (17 atoms, 45 k-points, 8 steps) to 40 s (17 atoms, 60 k-points, 9 steps) on 16 vCPUs (Intel Xeon), summing to 1.9 min.", "r²SCAN+U single point with band energies, 2 runs (34 atoms, 140 k-points, spin-polarised): 98 s (bands at 51 k-points) and 2.0 min (bands at 115 k-points) on 16 vCPUs (Intel Xeon).", "Together these used 5.2 vCPU-hours."]}}